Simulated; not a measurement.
{"formula": "Ta7W", "space_group": "R-3m", "property": "plasma frequency and Fermi velocity", "method": {"name": "r²SCAN", "program": "The DFT code and BoltzTraP2 26.3.1", "known_error": "In our tests on 28 metals, its plasma frequencies missed the measured ones by 13% in the median and were mostly too high, most of all in the magnets Fe and FeSn, at 1.7 and 2.6 times the measured."}, "notes": ["BoltzTraP2 interpolated the bands from 568 irreducible k-points. The sums over the Fermi surface are at 300 K, without spin–orbit coupling. The plasma frequency is Drude's, unscreened. All electrons are taken to have one mean free path λ, which isn't calculated. Correlations that make electrons heavier are left out."], "structure": {"cell": {"a": 9.286, "c": 11.396}, "sites": [["Ta", "6c", 0, 0, 0.1272], ["Ta", "18h", 0.1648, 0.8352, 0.4574], ["Ta", "18h", 0.1646, 0.8354, 0.7076], ["W", "6c", 0, 0, 0.3768]], "relaxed_in": "r²SCAN", "starting_structure": "a calculated one from the Alexandria database"}, "values": {"plasma_frequency_eV": 7.52, "rms_fermi_velocity_1e5_m_per_s": 5.92, "resistivity_times_mean_free_path_1e-16_ohm_m2": 5.38}, "ground_state": {"method": "r²SCAN", "program": "dft", "energy_above_hull_meV_per_atom": 17, "magnetic_order": "none"}, "notes_on_the_results": {"notes": ["On their own k-mesh, these sums have 1.10 states per eV and atom at the Fermi level.", "The resistivity times λ is 5.38 × 10⁻¹⁶ Ω m² in the ab plane and 5.37 along c, with a harmonic mean of 5.38."]}, "run_times": {"this_property": ["r²SCAN single point with band energies, 7 runs (16 atoms, 196 k-points): from 10 s (bands at 35 k-points) to 59 s (bands at 568 k-points) on 16 vCPUs, summing to 4.2 min.", "BoltzTraP2, band interpolation and Boltzmann transport, 4 runs (16 atoms): from 9 s (17 bands, 35 irreducible k-points) to 12 s (18 bands, 568 irreducible k-points) on 4 vCPUs (AMD EPYC), summing to 39 s.", "Together these used 70 vCPU-minutes."]}}